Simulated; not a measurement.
{"formula": "CeRh2Si2", "space_group": "I4/mmm", "property": "orbital make-up of the electronic states", "method": {"name": "r²SCAN, with Löwdin's projections of the states", "program": "our DFT code", "known_error": "In our tests on 61 crystals, our DFT code and VASP agreed within 0.05 eV on a centre and 1 point on a share nine times in ten, but another choice of orbitals often changes a share by 10 to 60% of itself, and typically moves a centre by 0.1 eV, or by 0.3 for an early metal's d and 0.7 for a metal's p."}, "notes": ["Our DFT code projects the states on free atoms' orbitals, made orthogonal by Löwdin's method, and our own script averages over energy, so counts and shares are approximate.", "A shell's centre is the mean energy of the middle 80% of its filled states, over all its element's atoms, and its marks are the means around their 10% and 90% points. Its count includes its share of the bonds, so a formally empty shell has one too.", "Energies are from the Fermi level, and states are counted down to −12 eV, or −17 for Ce 5d and Si 3p. A shell may have gaps between its marks, so its centre is a mean and needn't be a level. Weight in a distant band can pull a mark far out, and the centre too.", "Densities of states are of both spins, and are converged to about 5%, except beside narrow peaks and in dips. Those at the Fermi level are averaged over about 0.1 eV, so beside a steep edge they take in its tail.", "The rest of the states lies in shells that aren't named, such as most elements' outer s, or in no orbital, as between the atoms. Most metals' empty p shells aren't projected on, so their neighbours' counts and shares take in part of that weight.", "The d shell of Ce is wide enough to take in part of the neighbours' states, so its weight in the filled states and at the Fermi level can be too high.", "These states are calculated without spin–orbit coupling, which would split Ce 4f.", "The remaining notes are on the crystal's structure and ground state.", "r²SCAN leaves the 4f electron of trivalent Ce at the Fermi level, which can make an insulator a metal. A partly filled 4f shell has several states in r²SCAN, and a calculation can end in one that is up to 0.1 eV per atom above the lowest.", "r²SCAN can give a metal moments that are too large, or that the real one lacks, and can choose the wrong order."], "caution": "The crystal's structure or ground state is in some doubt; see the notes after the results.", "values": {"filled_shells": {"Ce 5d": {"electrons_per_atom": 2.3, "centre_eV": -2.95, "lower_mark_eV": -7.9, "upper_mark_eV": -0.4}, "Ce 4f": {"electrons_per_atom": 1.1, "centre_eV": -0.55, "lower_mark_eV": -2.7, "upper_mark_eV": -0.1}, "Rh 4d": {"electrons_per_atom": 8.3, "centre_eV": -3.41, "lower_mark_eV": -5.5, "upper_mark_eV": -1.7}, "Si 3p": {"electrons_per_atom": 2.7, "centre_eV": -3.78, "lower_mark_eV": -6.2, "upper_mark_eV": -1.0}}, "states_at_the_fermi_level_per_eV_per_atom": 0.66, "mean_states_per_eV_per_atom_in_ranges_from_the_fermi_level": {"−1.5 to 0 eV": 0.57, "−0.3 to 0 eV": 0.69, "0 to 0.3 eV": 0.86, "0 to 1.5 eV": 1.94}, "shares_at_the_fermi_level_percent": {"Ce 4f": 42, "Rh 4d": 25, "Ce 5d": 16, "Si 3p": 11, "the rest": 5}, "states_at_the_fermi_level_per_eV_per_atom_of_its_element": {"Ce 5d": 0.53, "Ce 4f": 1.4, "Rh 4d": 0.42, "Si 3p": 0.19}}, "structure": {"cell": {"a": 4.091, "c": 10.087}, "sites": [["Ce", "2a", 0, 0, 0], ["Rh", "4d", 0, 0.5, 0.25], ["Si", "4e", 0, 0, 0.3758]], "relaxed_in": "r²SCAN", "starting_structure": "a calculated one from the Materials Project"}, "ground_state": {"method": "r²SCAN", "program": "our DFT code", "energy_above_hull_meV_per_atom": 0, "magnetic_order": "antiferromagnetic"}, "notes_on_the_results": {"notes": ["Within 1.5 eV of the Fermi level the density of states, per eV and atom and averaged over about 0.1 eV, is highest (4.20) at +1.30 eV. It stays above half of that from +1.02 to +1.48 eV. Within 1.5 eV of the Fermi level it is lowest (0.44) at −0.80 eV.", "The remaining notes are on the crystal's structure and ground state.", "Learned potentials relaxed some other structures of this formula and put them higher, and DFT didn't calculate them, so one may still be lower."]}, "run_times": {"this_property": ["Our DFT code, r²SCAN single point with density of states (10 atoms, 324 k-points, 1,792-point k-mesh for the density of states, spin-polarised): 36 s on 16 vCPUs (AMD EPYC)."]}}